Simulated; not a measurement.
{"formula": "Mn3Al5", "space_group": "I4/mmm", "property": "surface energy and work function", "of": {"face": "(1 0 1)", "termination": "half a plane of Mn, with Al at 0.49 Å beneath it as cut"}, "method": {"name": "r²SCAN on a slab", "program": "dft", "known_error": "In our r²SCAN tests on four faces of Fe and Ni, work functions were 0.25 to 1.0 eV too low, and Fe's mean surface energy matched measurement; other magnets' are untested."}, "notes": ["The slab was started in the crystal's magnetic order, and no other was tried at the face.", "The surface stress is rough: in our test on one face of a metal, it went from 0.8 to 1.9 N/m with the mesh and the thickness.", "The moments are sizes, for each element's outermost atoms, however deep those lie. Each is within a sphere whose radius is about 0.4 of its atom's shortest bond, so a change in that bond at the face changes the value by that alone.", "The cut leaves half of one plane on each side, and a face that ends in a whole plane can have very different values.", "The cut breaks 33.3 Mn–Al (2.63 to 2.76 Å), 20.0 Al–Al (2.74 to 2.76 Å) and 6.7 Mn–Mn (2.74 Å) bonds per nm², for the two new faces together.", "The slab is bare and stoichiometric. A learned potential (PET-OMat) chose its cut and starting positions, from which r²SCAN relaxed it. A reconstruction may have been missed, and no other thickness was tried.", "The remaining notes are on the crystal's structure and ground state.", "A non-collinear magnetic order, of which none was calculated, may be lower.", "r²SCAN can give a metal moments that are too large, or that the real one lacks, and can choose the wrong order.", "r²SCAN's large moments on Mn made several metals' volumes over 5% too large in our tests."], "caution": "The crystal's structure or ground state is in some doubt; see the notes after the results.", "structure": {"cell": {"a": 3.879, "c": 14.979}, "sites": [["Mn", "2a", 0, 0, 0], ["Mn", "4e", 0, 0, 0.2495], ["Al", "2b", 0, 0, 0.5], ["Al", "8g", 0, 0.5, 0.1312]], "relaxed_in": "r²SCAN", "starting_structure": "a calculated one from the Alexandria database", "slab": {"atoms": 48, "thickness_A": 11.3, "surface_cell": {"a": 7.76, "b": 7.98, "gamma": 104.1}}}, "values": {"surface_energy_J_per_m2": 1.73, "work_function_eV": 4.37, "tensile_surface_stress_averaged_over_directions_N_per_m": 0.9, "outer_atoms_move_out_from_slab_middle_A": {"Mn": -0.19}, "moment_within_spheres_of_topmost_atoms_μB": {"Mn": 3.63}, "their_moment_within_spheres_in_the_crystal_μB": {"Mn": 3.16}}, "ground_state": {"method": "r²SCAN", "program": "dft", "energy_above_hull_meV_per_atom": 0, "magnetic_order": "ferrimagnetic"}, "notes_on_the_results": {"notes": ["Another cut of this face gives 1.77 J/m², as the mean of its two sides.", "Another cut of this face gives 1.68 J/m².", "The remaining notes are on the crystal's structure and ground state.", "Against the structure on which the magnetic orders were first compared, the lowest one's relaxation strains the crystal by up to 2.1% and shifts atoms by up to 0.06 Å."]}, "run_times": {"this_property": ["The learned potential PET-OMat, first guess at the structure, which DFT may not use (8 atoms): 8 s on 4 vCPUs (Intel Xeon).", "The learned potential PET-OMat, screening and relaxations of candidate slabs, 3 runs (at most 96 atoms): from 31 s (1 face) to 2.3 min (14 faces) on 16 vCPUs (AMD EPYC), summing to 3.6 min.", "r²SCAN relaxation in a fixed cell (40 atoms, 28 k-points, spin-polarised, cell with vacuum, 4 steps): 5 s on one H100 GPU.", "r²SCAN relaxation in a fixed cell (16 atoms, 100 k-points, spin-polarised, cell with vacuum, 6 steps): 25 s on 4 vCPUs (AMD EPYC 9R45).", "r²SCAN single point (40 atoms, 60 k-points, spin-polarised, cell with vacuum): 5 s on one H100 GPU.", "r²SCAN single point, 3 runs (spin-polarised): from 31 s (16 atoms, 196 k-points, cell with vacuum) to 2.2 min (8 atoms, 1,800 k-points) on 4 vCPUs, summing to 3.7 min.", "r²SCAN relaxation in a fixed cell, 3 runs (spin-polarised, cell with vacuum, 5 steps): from 88 s (24 atoms, 50 k-points) to 2.6 min (48 atoms, 25 k-points) on 16 vCPUs (Intel Xeon), summing to 6.0 min.", "r²SCAN single point, 5 runs (spin-polarised): from 42 s (8 atoms, 1,764 k-points) to 4.3 min (48 atoms, 49 k-points, cell with vacuum) on 16 vCPUs (Intel Xeon), summing to 11 min.", "Together these used 5.7 vCPU-hours and 10 s of an H100.", "These runs were for 5 cuts of its faces together."]}}